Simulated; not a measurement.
{"formula": "TlYTe2", "space_group": "R-3m", "property": "electronic permittivity and Born charges", "method": {"name": "HSE06 perturbation theory, with the ions held, on the structure from r²SCAN+rVV10", "program": "dft", "known_error": "In our tests of HSE06 on 19 crystals without moments, the electronic permittivity was typically 2% from the measured one, and at worst 35% too low."}, "notes": ["The indices and the reflectance, at normal incidence, hold well below the gap and above the vibrations, and the polarisability is by Clausius and Mossotti's relation. A single permittivity is a mean over directions, and the single index and the reflectance follow from the mean electronic permittivity. The principal indices are listed lowest first, and the birefringence is their spread.", "Tensors have x along a and y in the plane of a and b, and a Born tensor is that of the atom at its site's listed position, with a row for each direction of the field.", "The structure's stability wasn't tested in HSE06.", "The values leave out spin–orbit coupling.", "The remaining notes are on the crystal's structure and ground state.", "Without spin–orbit coupling, a narrow gap in r²SCAN+rVV10 of a compound of Sb, Te, Hg or Tl can be too wide as well as too narrow.", "With spin–orbit coupling a gap in r²SCAN+rVV10 is usually too narrow, so it needn't be nearer the real one than the gap without."], "caution": "Some of these results are doubtful; see the notes after them.", "values": {"electronic_permittivity": 8.56, "refractive_index": 2.93, "principal_refractive_indices": [2.888, 2.888, 2.998], "birefringence": 0.11, "reflectance_below_the_gap": 0.241, "electronic_polarisability_Å3_per_formula_unit": 23.3, "electronic_permittivity_tensor": [[8.34, 0, 0], [0, 8.34, 0], [0, 0, 8.99]], "born_charges_e": [{"site": "Tl", "mean": 2.22, "tensor": [[1.76, 0, 0], [0, 1.76, 0], [0, 0, 3.14]]}, {"site": "Y", "mean": 3.61, "tensor": [[4.09, 0, 0], [0, 4.09, 0], [0, 0, 2.63]]}, {"site": "Te", "mean": -2.91, "tensor": [[-2.93, 0, 0], [0, -2.93, 0], [0, 0, -2.89]]}]}, "structure": {"cell": {"a": 4.414, "c": 24.259}, "sites": [["Tl", "3a", 0, 0, 0], ["Y", "3b", 0, 0, 0.5], ["Te", "6c", 0, 0, 0.2386]], "relaxed_in": "r²SCAN+rVV10", "starting_structure": "a calculated one from the Materials Project"}, "ground_state": {"method": "r²SCAN+rVV10", "program": "dft", "energy_above_hull_meV_per_atom": 0, "magnetic_order": "none"}, "notes_on_the_results": {"notes": ["Where the gap without exact exchange is narrow or closed, as it is here, HSE06's electronic permittivity can be far off."]}, "run_times": {"this_property": ["HSE06 single point (4 atoms, 32 k-points): 8 s on 16 vCPUs (AMD EPYC).", "HSE06 DFPT permittivity and Born charges with their ground state (4 atoms, 32 k-points, 256-point k-mesh for the field's response in a reduced basis, 864-point k-mesh for the sum of the electric susceptibility, 3×3×3 k-mesh for the exact exchange in that response): 5.2 min on 32 vCPUs (AMD EPYC).", "Together these used 2.8 vCPU-hours."]}}